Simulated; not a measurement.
{"series": "Wet etching by H₂O₂, as an oxidant, with 3 further water molecules: Si(OH)₃ bound to a larger piece of Si or SiGe", "what_changes": "the group that leaves", "about": "These values are gathered from the members' own records, and the series may have further members that aren't given here. A pair of members is compared in the methods that have both. The methods disagree on it if two put it in opposite orders, each by more than any stated margin, and it's otherwise too close to tell if one is within that margin. Signs are counted likewise. A percentage is null where the mean size is within the margin. Agreement between methods doesn't show that they're right.", "quantities": [{"quantity": "the free-energy barrier at 25 °C, in kJ/mol, as the largest rise from the separate reactants, their complex or an intermediate", "methods_and_checks": ["Each cluster is a free molecule, whose name gives the bond that breaks after a dash, or as atoms 1 and 2 of its SMILES, and one step's rate isn't a film's etch rate. The functionals' values are def2-TZVPD single points by PySCF 2.15.1, in SMD water unless another continuum is named, on B3LYP-D4's structures, which a learned potential proposed, and with B3LYP-D4's vibrations. Any CCSD(T) is Psi4 1.11's DLPNO, with MP2's correction to the basis limit and ωB97M-V's solvation. The separate reactants are the cluster alone, and the etchant with its waters, each at 1 mol/L but for water, which is pure. Every method's barrier is along the path whose top is the lowest found by ωB97M-V, though it may start from a minimum beside that path, and every method's highest free energy is on that same path, which needn't be the lowest by the other methods. These calculations missed their check against measurements. ωB97M-V's barriers are 13 kJ/mol (17%) off on average for molecules in water, and order 49 of 53 clearly different pairs rightly, but its differences are about as far off as the measured ones are large. Against films' etch rates it's 27 kJ/mol (30%) off for Si, Ge and their compounds, and 44 (54%) too low for metals' oxides. It orders only 24 of 35 clear pairs of films rightly, and wrongly makes nitride faster than silica in dilute HF, and Ge slower than Si in H₂O₂.", "In our oxidations by peroxides, ωB97M-V is on average 14 kJ/mol (about 12% of the barrier) above CCSD(T) at 100 highest saddles whose O–O is over 1.7 Å, by up to 49, but on average level with it at 292 shorter ones. So a barrier with a long O–O is probably too high, and its choice between two mechanisms with unlike O–O lengths is unreliable.", "The products' complex is the lowest oxidised form that was found, which may lie further steps beyond the last saddle."], "members": [{"member": "Si(OH)₃–SiH₃", "note": "Oxidation in several steps.", "ωB97M-V": 104.3, "PBE0-D3(BJ)": 88.9, "r²SCAN-D4": 57.4, "LC-ωPBE-D3(BJ)": 125.7, "CCSD(T)": 100.8, "ωB97M-V in C-PCM": 99.8}, {"member": "Si(OH)₃–SiH₂SiH₃", "note": "Oxidation in several steps.", "ωB97M-V": 107.4, "PBE0-D3(BJ)": 87.5, "r²SCAN-D4": 54.7, "LC-ωPBE-D3(BJ)": 130.5, "ωB97M-V in C-PCM": 109.2}, {"member": "Si(OH)₃–SiH(SiH₃)₂", "note": "Oxidation in several steps.", "ωB97M-V": 103.0, "PBE0-D3(BJ)": 88.0, "r²SCAN-D4": 61.8, "LC-ωPBE-D3(BJ)": 125.3, "ωB97M-V in C-PCM": 101.1}, {"member": "Si(OH)₃–Si(SiH₃)₃", "note": "Oxidation in several steps.", "ωB97M-V": 93.2, "PBE0-D3(BJ)": 80.4, "r²SCAN-D4": 66.4, "LC-ωPBE-D3(BJ)": 114.2, "ωB97M-V in C-PCM": 100.1}, {"member": "Si(OH)₃–Si(SiH₃)₂GeH₃", "note": "Oxidation in several steps.", "ωB97M-V": 104.9, "PBE0-D3(BJ)": 86.4, "r²SCAN-D4": 55.6, "LC-ωPBE-D3(BJ)": 128.6, "ωB97M-V in C-PCM": 106.4}, {"member": "Si(OH)₃–Si(SiH₃)(GeH₃)₂", "note": "Oxidation in several steps.", "ωB97M-V": 95.4, "PBE0-D3(BJ)": 82.4, "r²SCAN-D4": 55.5, "LC-ωPBE-D3(BJ)": 116.8, "ωB97M-V in C-PCM": 100.2}, {"member": "Si(OH)₃–Si(GeH₃)₃", "note": "Oxidation in several steps.", "ωB97M-V": 98.3, "PBE0-D3(BJ)": 83.0, "r²SCAN-D4": 54.1, "LC-ωPBE-D3(BJ)": 118.7, "ωB97M-V in C-PCM": 106.7}, {"member": "Si(OH)₃–Ge(SiH₃)₃", "note": "Oxidation in several steps.", "ωB97M-V": 86.1, "PBE0-D3(BJ)": 68.7, "r²SCAN-D4": 53.7, "LC-ωPBE-D3(BJ)": 105.0, "ωB97M-V in C-PCM": 86.7}, {"member": "Si(OH)₃–Ge(GeH₃)₃", "note": "Oxidation in several steps.", "ωB97M-V": 87.5, "PBE0-D3(BJ)": 76.2, "r²SCAN-D4": 56.2, "LC-ωPBE-D3(BJ)": 103.9, "ωB97M-V in C-PCM": 85.1}], "agreement": {"margin": 4.0, "all methods": {"on_each_member's_sign": {"agree": 9, "disagree": 0}, "on_each_pair's_order": {"agree": 4, "disagree": 9, "too_close_to_tell": 23}}, "PBE0-D3(BJ) against ωB97M-V": {"on_each_member's_sign": {"agree": 9, "disagree": 0}, "on_each_pair's_order": {"agree": 24, "disagree": 0, "too_close_to_tell": 12}, "mean_difference": -15.4, "mean_absolute_difference_as_percent_of_the_mean_size": 15.7, "mean_absolute_difference_in_changes_between_members_as_percent_of_their_mean_size": 36.3}, "r²SCAN-D4 against ωB97M-V": {"on_each_member's_sign": {"agree": 9, "disagree": 0}, "on_each_pair's_order": {"agree": 6, "disagree": 6, "too_close_to_tell": 24}, "mean_difference": -40.5, "mean_absolute_difference_as_percent_of_the_mean_size": 41.4, "mean_absolute_difference_in_changes_between_members_as_percent_of_their_mean_size": 114.2}, "LC-ωPBE-D3(BJ) against ωB97M-V": {"on_each_member's_sign": {"agree": 9, "disagree": 0}, "on_each_pair's_order": {"agree": 28, "disagree": 0, "too_close_to_tell": 8}, "mean_difference": 21.0, "mean_absolute_difference_as_percent_of_the_mean_size": 21.4, "mean_absolute_difference_in_changes_between_members_as_percent_of_their_mean_size": 27.5}, "ωB97M-V in C-PCM against ωB97M-V": {"on_each_member's_sign": {"agree": 9, "disagree": 0}, "on_each_pair's_order": {"agree": 20, "disagree": 2, "too_close_to_tell": 14}, "mean_difference": 1.69, "mean_absolute_difference_as_percent_of_the_mean_size": 3.7, "mean_absolute_difference_in_changes_between_members_as_percent_of_their_mean_size": 56.3}}}, {"quantity": "the path's highest free energy above the separate reactants at 25 °C, in kJ/mol", "methods_and_checks": ["Each cluster is a free molecule, whose name gives the bond that breaks after a dash, or as atoms 1 and 2 of its SMILES, and one step's rate isn't a film's etch rate. The functionals' values are def2-TZVPD single points by PySCF 2.15.1, in SMD water unless another continuum is named, on B3LYP-D4's structures, which a learned potential proposed, and with B3LYP-D4's vibrations. Any CCSD(T) is Psi4 1.11's DLPNO, with MP2's correction to the basis limit and ωB97M-V's solvation. The separate reactants are the cluster alone, and the etchant with its waters, each at 1 mol/L but for water, which is pure. Every method's barrier is along the path whose top is the lowest found by ωB97M-V, though it may start from a minimum beside that path, and every method's highest free energy is on that same path, which needn't be the lowest by the other methods. These calculations missed their check against measurements. ωB97M-V's barriers are 13 kJ/mol (17%) off on average for molecules in water, and order 49 of 53 clearly different pairs rightly, but its differences are about as far off as the measured ones are large. Against films' etch rates it's 27 kJ/mol (30%) off for Si, Ge and their compounds, and 44 (54%) too low for metals' oxides. It orders only 24 of 35 clear pairs of films rightly, and wrongly makes nitride faster than silica in dilute HF, and Ge slower than Si in H₂O₂.", "In our oxidations by peroxides, ωB97M-V is on average 14 kJ/mol (about 12% of the barrier) above CCSD(T) at 100 highest saddles whose O–O is over 1.7 Å, by up to 49, but on average level with it at 292 shorter ones. So a barrier with a long O–O is probably too high, and its choice between two mechanisms with unlike O–O lengths is unreliable.", "The products' complex is the lowest oxidised form that was found, which may lie further steps beyond the last saddle."], "members": [{"member": "Si(OH)₃–SiH₃", "ωB97M-V": 104.3, "PBE0-D3(BJ)": 88.9, "r²SCAN-D4": 57.4, "LC-ωPBE-D3(BJ)": 125.7, "CCSD(T)": 100.8, "ωB97M-V in C-PCM": 99.8}, {"member": "Si(OH)₃–SiH₂SiH₃", "ωB97M-V": 107.4, "PBE0-D3(BJ)": 87.5, "r²SCAN-D4": 54.7, "LC-ωPBE-D3(BJ)": 130.5, "ωB97M-V in C-PCM": 109.2}, {"member": "Si(OH)₃–SiH(SiH₃)₂", "ωB97M-V": 103.0, "PBE0-D3(BJ)": 88.0, "r²SCAN-D4": 61.8, "LC-ωPBE-D3(BJ)": 125.3, "ωB97M-V in C-PCM": 101.1}, {"member": "Si(OH)₃–Si(SiH₃)₃", "ωB97M-V": 93.2, "PBE0-D3(BJ)": 80.4, "r²SCAN-D4": 66.4, "LC-ωPBE-D3(BJ)": 114.2, "ωB97M-V in C-PCM": 100.1}, {"member": "Si(OH)₃–Si(SiH₃)₂GeH₃", "ωB97M-V": 104.9, "PBE0-D3(BJ)": 86.4, "r²SCAN-D4": 55.6, "LC-ωPBE-D3(BJ)": 128.6, "ωB97M-V in C-PCM": 106.4}, {"member": "Si(OH)₃–Si(SiH₃)(GeH₃)₂", "ωB97M-V": 95.4, "PBE0-D3(BJ)": 82.4, "r²SCAN-D4": 55.5, "LC-ωPBE-D3(BJ)": 116.8, "ωB97M-V in C-PCM": 100.2}, {"member": "Si(OH)₃–Si(GeH₃)₃", "ωB97M-V": 98.3, "PBE0-D3(BJ)": 83.0, "r²SCAN-D4": 54.1, "LC-ωPBE-D3(BJ)": 118.7, "ωB97M-V in C-PCM": 106.7}, {"member": "Si(OH)₃–Ge(SiH₃)₃", "ωB97M-V": 86.1, "PBE0-D3(BJ)": 68.7, "r²SCAN-D4": 53.7, "LC-ωPBE-D3(BJ)": 105.0, "ωB97M-V in C-PCM": 86.7}, {"member": "Si(OH)₃–Ge(GeH₃)₃", "ωB97M-V": 87.5, "PBE0-D3(BJ)": 76.2, "r²SCAN-D4": 56.2, "LC-ωPBE-D3(BJ)": 103.9, "ωB97M-V in C-PCM": 85.1}], "agreement": {"margin": 4.0, "all methods": {"on_each_member's_sign": {"agree": 9, "disagree": 0}, "on_each_pair's_order": {"agree": 4, "disagree": 9, "too_close_to_tell": 23}}, "PBE0-D3(BJ) against ωB97M-V": {"on_each_member's_sign": {"agree": 9, "disagree": 0}, "on_each_pair's_order": {"agree": 24, "disagree": 0, "too_close_to_tell": 12}, "mean_difference": -15.4, "mean_absolute_difference_as_percent_of_the_mean_size": 15.7, "mean_absolute_difference_in_changes_between_members_as_percent_of_their_mean_size": 36.3}, "r²SCAN-D4 against ωB97M-V": {"on_each_member's_sign": {"agree": 9, "disagree": 0}, "on_each_pair's_order": {"agree": 6, "disagree": 6, "too_close_to_tell": 24}, "mean_difference": -40.5, "mean_absolute_difference_as_percent_of_the_mean_size": 41.4, "mean_absolute_difference_in_changes_between_members_as_percent_of_their_mean_size": 114.2}, "LC-ωPBE-D3(BJ) against ωB97M-V": {"on_each_member's_sign": {"agree": 9, "disagree": 0}, "on_each_pair's_order": {"agree": 28, "disagree": 0, "too_close_to_tell": 8}, "mean_difference": 21.0, "mean_absolute_difference_as_percent_of_the_mean_size": 21.4, "mean_absolute_difference_in_changes_between_members_as_percent_of_their_mean_size": 27.5}, "ωB97M-V in C-PCM against ωB97M-V": {"on_each_member's_sign": {"agree": 9, "disagree": 0}, "on_each_pair's_order": {"agree": 20, "disagree": 2, "too_close_to_tell": 14}, "mean_difference": 1.69, "mean_absolute_difference_as_percent_of_the_mean_size": 3.7, "mean_absolute_difference_in_changes_between_members_as_percent_of_their_mean_size": 56.3}}}, {"quantity": "the free energy of the whole reaction with the neutral reagent, between separate molecules with no explicit water at 25 °C, in kJ/mol", "methods_and_checks": ["Each cluster is a free molecule, whose name gives the bond that breaks after a dash, or as atoms 1 and 2 of its SMILES, and one step's rate isn't a film's etch rate. The functionals' values are def2-TZVPD single points by PySCF 2.15.1, in SMD water unless another continuum is named, on B3LYP-D4's structures, which a learned potential proposed, and with B3LYP-D4's vibrations. Any CCSD(T) is Psi4 1.11's DLPNO, with MP2's correction to the basis limit and ωB97M-V's solvation. The separate reactants are the cluster alone, and the etchant with its waters, each at 1 mol/L but for water, which is pure.", "Against eight measured equilibria, ωB97M-V's net reactions are 28 kJ/mol (109%) too favourable for the four in which HF replaces a borate's OH, and 6 (47%) off on average for the rest."], "members": [{"member": "Si(OH)₃–SiH₃", "ωB97M-V": -546.9, "PBE0-D3(BJ)": -521.1, "r²SCAN-D4": -536.5, "LC-ωPBE-D3(BJ)": -535.5, "CCSD(T)": -557.8, "ωB97M-V in C-PCM": -549.1}, {"member": "Si(OH)₃–SiH₂SiH₃", "ωB97M-V": -533.9, "PBE0-D3(BJ)": -508.2, "r²SCAN-D4": -523.3, "LC-ωPBE-D3(BJ)": -523.1, "CCSD(T)": -544.0, "ωB97M-V in C-PCM": -536.1}, {"member": "Si(OH)₃–SiH(SiH₃)₂", "ωB97M-V": -519.7, "PBE0-D3(BJ)": -494.8, "r²SCAN-D4": -509.5, "LC-ωPBE-D3(BJ)": -509.3, "CCSD(T)": -529.1, "ωB97M-V in C-PCM": -521.4}, {"member": "Si(OH)₃–Si(SiH₃)₃", "ωB97M-V": -507.3, "PBE0-D3(BJ)": -482.0, "r²SCAN-D4": -496.7, "LC-ωPBE-D3(BJ)": -496.0, "CCSD(T)": -516.4, "ωB97M-V in C-PCM": -509.4}, {"member": "Si(OH)₃–Si(SiH₃)₂GeH₃", "ωB97M-V": -512.8, "PBE0-D3(BJ)": -487.5, "r²SCAN-D4": -502.1, "LC-ωPBE-D3(BJ)": -501.3, "CCSD(T)": -522.6, "ωB97M-V in C-PCM": -511.8}, {"member": "Si(OH)₃–Si(SiH₃)(GeH₃)₂", "ωB97M-V": -512.5, "PBE0-D3(BJ)": -487.4, "r²SCAN-D4": -502.1, "LC-ωPBE-D3(BJ)": -501.4, "CCSD(T)": -522.4, "ωB97M-V in C-PCM": -510.7}, {"member": "Si(OH)₃–Si(GeH₃)₃", "ωB97M-V": -515.1, "PBE0-D3(BJ)": -489.7, "r²SCAN-D4": -505.1, "LC-ωPBE-D3(BJ)": -503.8, "ωB97M-V in C-PCM": -514.1}, {"member": "Si(OH)₃–Ge(SiH₃)₃", "ωB97M-V": -440.0, "PBE0-D3(BJ)": -419.6, "r²SCAN-D4": -432.4, "LC-ωPBE-D3(BJ)": -431.9, "CCSD(T)": -446.1, "ωB97M-V in C-PCM": -438.7}, {"member": "Si(OH)₃–Ge(GeH₃)₃", "ωB97M-V": -451.0, "PBE0-D3(BJ)": -430.0, "r²SCAN-D4": -442.6, "LC-ωPBE-D3(BJ)": -442.4, "ωB97M-V in C-PCM": -444.2}], "agreement": {"margin": 4.0, "all methods": {"on_each_member's_sign": {"agree": 9, "disagree": 0}, "on_each_pair's_order": {"agree": 31, "disagree": 0, "too_close_to_tell": 5}}, "PBE0-D3(BJ) against ωB97M-V": {"on_each_member's_sign": {"agree": 9, "disagree": 0}, "on_each_pair's_order": {"agree": 33, "disagree": 0, "too_close_to_tell": 3}, "mean_difference": 24.3, "mean_absolute_difference_as_percent_of_the_mean_size": 4.8, "mean_absolute_difference_in_changes_between_members_as_percent_of_their_mean_size": 5.2}, "r²SCAN-D4 against ωB97M-V": {"on_each_member's_sign": {"agree": 9, "disagree": 0}, "on_each_pair's_order": {"agree": 33, "disagree": 0, "too_close_to_tell": 3}, "mean_difference": 9.88, "mean_absolute_difference_as_percent_of_the_mean_size": 2.0, "mean_absolute_difference_in_changes_between_members_as_percent_of_their_mean_size": 2.9}, "LC-ωPBE-D3(BJ) against ωB97M-V": {"on_each_member's_sign": {"agree": 9, "disagree": 0}, "on_each_pair's_order": {"agree": 33, "disagree": 0, "too_close_to_tell": 3}, "mean_difference": 10.5, "mean_absolute_difference_as_percent_of_the_mean_size": 2.1, "mean_absolute_difference_in_changes_between_members_as_percent_of_their_mean_size": 3.5}, "ωB97M-V in C-PCM against ωB97M-V": {"on_each_member's_sign": {"agree": 9, "disagree": 0}, "on_each_pair's_order": {"agree": 31, "disagree": 0, "too_close_to_tell": 5}, "mean_difference": 0.411, "mean_absolute_difference_as_percent_of_the_mean_size": 0.4, "mean_absolute_difference_in_changes_between_members_as_percent_of_their_mean_size": 8.2}, "CCSD(T) against ωB97M-V": {"on_each_member's_sign": {"agree": 7, "disagree": 0}, "on_each_pair's_order": {"agree": 20, "disagree": 0, "too_close_to_tell": 1}, "mean_difference": -9.33, "mean_absolute_difference_as_percent_of_the_mean_size": 1.8, "mean_absolute_difference_in_changes_between_members_as_percent_of_their_mean_size": 4.4}}}]}